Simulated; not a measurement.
{"formula": "C16H10F10KNO", "space_group": "P-1", "property": "refractive index and optical absorption", "method": {"name": "r²SCAN+rVV10 by independent particles, moved to HSE06's gap, without excitons, local fields, phonons or spin–orbit coupling", "program": "dft", "known_error": "In our tests on 54 crystals with direct gaps over 1.2 eV, it missed the refractive index measured below the gap by 3% on average, while Abbe numbers were about a quarter too high, and absorption near the edge was often only half the measured."}, "notes": ["Local fields would lower the index and the absorption most for light polarised perpendicular to its chains.", "The onsets share the error of HSE06's gap. In our tests on 150 semiconductors to which it gave 1 to 4 eV, HSE06 missed the measured gap by 0.3 eV on average, and was up to about 1 eV too narrow in ionic ones.", "The remaining notes are on the crystal's structure and ground state.", "The gap in r²SCAN+rVV10 is typically 20 to 30% too narrow, by our tests."], "values": {"refractive_index_at_long_wavelengths": 1.65, "electronic_permittivity": 2.71, "refractive_index_at_589_nm": 1.69, "refractive_index_at_589_nm_by_polarisation": {"at 21° from b": 1.51, "at 29° from a": 1.67, "at 31° from c": 1.87}, "birefringence_at_long_wavelengths": 0.306, "birefringence_at_589_nm": 0.363, "abbe_number": 20, "onset_of_direct_absorption_at_1_per_μm_eV": 4.0, "onset_above_band_gap_eV": 0.44, "onset_of_direct_absorption_at_10_per_μm_eV": 4.34, "direct_absorption_at_589_nm_per_μm": 0, "efficiency_of_an_ideal_solar_cell_0.5_μm_thick_by_direct_absorption_percent": 0.2}, "structure": {"cell": {"a": 8.272, "b": 10.276, "c": 10.98, "alpha": 76.6, "beta": 70.51, "gamma": 75.33}, "sites": [["K", "2i", 0.1484, 0.1207, 0.4779], ["C", "2i", 0.0091, 0.8689, 0.9033], ["C", "2i", 0.04, 0.8904, 0.7694], ["C", "2i", 0.0616, 0.4421, 0.3293], ["C", "2i", 0.1144, 0.7633, 0.9622], ["C", "2i", 0.173, 0.8095, 0.684], ["C", "2i", 0.179, 0.3895, 0.2056], ["C", "2i", 0.247, 0.6802, 0.883], ["C", "2i", 0.2744, 0.7022, 0.7489], ["C", "2i", 0.3048, 0.7339, 0.3595], ["C", "2i", 0.3231, 0.7849, 0.4615], ["C", "2i", 0.3635, 0.2495, 0.6559], ["C", "2i", 0.3875, 0.3019, 0.7527], ["C", "2i", 0.3822, 0.1987, 0.1258], ["C", "2i", 0.4434, 0.6913, 0.2556], ["C", "2i", 0.4846, 0.0618, 0.1688], ["C", "2i", 0.4959, 0.7924, 0.4469], ["O", "2i", 0.2635, 0.2523, 0.2385], ["N", "2i", 0.1781, 0.8341, 0.5556], ["H", "2i", 0.043, 0.6156, 0.6206], ["H", "2i", 0.0026, 0.5485, 0.3053], ["H", "2i", 0.1037, 0.3924, 0.1388], ["H", "2i", 0.1368, 0.4374, 0.3961], ["H", "2i", 0.2788, 0.4516, 0.154], ["H", "2i", 0.3086, 0.1898, 0.0623], ["H", "2i", 0.3978, -0.0096, 0.2242], ["H", "2i", 0.4255, 0.9815, 0.9165], ["H", "2i", 0.4383, 0.9284, 0.7712], ["H", "2i", 0.4689, 0.2704, 0.07], ["F", "2i", 0.0676, 0.006, 0.2835], ["F", "2i", 0.0892, 0.7431, 0.0913], ["F", "2i", 0.1225, 0.0502, 0.0235], ["F", "2i", 0.144, 0.7231, 0.3638], ["F", "2i", 0.2029, 0.2353, 0.6634], ["F", "2i", 0.2516, 0.3455, 0.8508], ["F", "2i", 0.3492, 0.5764, 0.9366], ["F", "2i", 0.3997, 0.6121, 0.6804], ["F", "2i", 0.4147, 0.6411, 0.165], ["F", "2i", 0.4732, 0.1519, 0.4647]], "relaxed_in": "r²SCAN+rVV10", "starting_structure": "a measured one from the Crystallography Open Database"}, "ground_state": {"method": "r²SCAN+rVV10", "program": "dft", "energy_above_hull_meV_per_atom": 416, "magnetic_order": "none"}, "notes_on_the_results": {"notes": ["Every transition is moved up by 0.91 eV, which makes the least direct gap 3.60 eV, as in HSE06. The band gap in HSE06 is 3.57 eV, and without phonons nothing is absorbed between the two.", "The transition across r²SCAN+rVV10's least direct gap, at Γ, is weak: its Kane energy 2|p|²/m is 0.02 eV, as a mean over polarisations. That is summed over the 2 transitions within about 0.03 eV of the lowest. The first transition at that point whose mean Kane energy is 1 eV or more lies 0.87 eV higher.", "Direct absorption that is under 1 per μm, but can still matter in a thick piece, begins at the least direct gap of 3.60 eV.", "Some polarisation reaches 1 per μm at 3.88 eV, and at 4.60 eV all of them do, a spread of 0.73 eV. The first polarisation lies at 33° from c and the last at 39° from b, 89° apart.", "Up to 11 eV, the mean ε₂, smoothed by 0.1 eV, has 5 peaks, of which the lowest in energy and the most prominent are 4.8 at 4.5 eV, 0.97 at 5.4 eV, 4.0 at 6.2 eV and 1.1 at 7.7 eV.", "The remaining notes are on the crystal's structure and ground state.", "Its volume ends 6% smaller than in the measured structure from which it began. The calculation leaves out thermal and zero-point expansion."]}, "run_times": {"this_property": ["HSE06 single point with band energies (78 atoms, 12 k-points, bands at 6 k-points): 43 s on 32 vCPUs (AMD EPYC).", "r²SCAN+rVV10 single point with independent-particle optics (78 atoms, 24 k-points, 361 bands, k·p interpolation between the k-points): 81 s on 16 vCPUs (AMD EPYC).", "r²SCAN+rVV10 single point with independent-particle optics (78 atoms, 24 k-points, 1 k-point for the optics, 111 empty bands): 72 s on 16 vCPUs (AMD EPYC).", "Together these used 64 vCPU-minutes."]}}